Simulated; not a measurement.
{"formula": "ZrNb2Te6", "space_group": "C2/m", "property": "plasma frequency and Fermi velocity", "method": {"name": "r²SCAN+rVV10", "program": "The DFT code and BoltzTraP2 26.3.1", "known_error": "In our tests on 28 metals, its plasma frequencies missed the measured ones by 13% in the median and were mostly too high, most of all in the magnets Fe and FeSn, at 1.7 and 2.6 times the measured."}, "notes": ["BoltzTraP2 interpolated the bands from 13686 irreducible k-points. The sums over the Fermi surface are at 300 K, without spin–orbit coupling, averaged over magnetic domains. The plasma frequency is Drude's, unscreened. All electrons are taken to have one mean free path λ, which isn't calculated. Correlations that make electrons heavier are left out.", "These are the figures of the magnetic order that is given, and can change much with that order."], "caution": "Some of these results are doubtful; see the notes after them.", "structure": {"cell": {"a": 14.952, "b": 3.741, "c": 9.527, "beta": 108.56}, "sites": [["Zr", "2a", 0, 0, 0], ["Nb", "4i", 0.3534, 0, 0.6986], ["Te", "4i", 0.0116, 0, 0.3123], ["Te", "4i", 0.2984, 0, 0.3764], ["Te", "4i", 0.3492, 0, 0.9816]], "relaxed_in": "r²SCAN+rVV10", "starting_structure": "a calculated one, made by putting other elements into a structure from the Materials Project or the Crystallography Open Database and relaxing it with the learned potential PET-OMat"}, "values": {"plasma_frequency_eV": 1.34, "rms_fermi_velocity_1e5_m_per_s": 2.77, "resistivity_times_mean_free_path_1e-16_ohm_m2": 83.6, "lowest_plasma_frequency_eV": 0.8, "highest_plasma_frequency_eV": 1.62, "resistivity_times_mean_free_path_along_best_axis_1e-16_ohm_m2": 62.3, "resistivity_times_mean_free_path_along_worst_axis_1e-16_ohm_m2": 195}, "ground_state": {"method": "r²SCAN+rVV10", "program": "dft", "energy_above_hull_meV_per_atom": 58, "magnetic_order": "antiferromagnetic"}, "notes_on_the_results": {"notes": ["The plasma frequency is 1.62 eV along b, 1.45 at 3° from [10−1] and 0.80 at 23° from the normal to the ab plane, with a root mean square of 1.34. On their own k-mesh, these sums have 0.25 states per eV and atom at the Fermi level.", "The resistivity times λ is 62.3 × 10⁻¹⁶ Ω m² along b, 68.0 at 2° from [10−1] and 195 at 25° from the normal to the ab plane, with a harmonic mean of 83.6.", "In this method it has few carriers, whose number rests on a slight overlap of the bands, so these figures are only rough.", "The remaining notes are on the crystal's structure and ground state.", "Only some starts reach its moments, and DFT often gives such a metal moments that the real one lacks, so this one's may not be real."]}, "run_times": {"this_property": ["r²SCAN+rVV10 single point with band energies, 51 runs (18 atoms, 240 k-points, spin-polarised): from 1.8 min (bands at 74 k-points) to 7.8 min (bands at 489 k-points) on 16 vCPUs, summing to 2.7 h.", "BoltzTraP2, band interpolation and Boltzmann transport, 4 runs (18 atoms, 16 bands): from 2 s (74 irreducible k-points) to 13 s (1,762 irreducible k-points) on 4 vCPUs (Intel Xeon), summing to 23 s.", "BoltzTraP2, band interpolation and Boltzmann transport, 2 runs (18 atoms, 16 bands): 66 s (4,802 irreducible k-points) and 9.3 min (13,686 irreducible k-points) on 32 vCPUs.", "Together these used 49 vCPU-hours."]}}